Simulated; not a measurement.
{"formula": "LaCuGe", "space_group": "I4_1md", "property": "plasma frequency and Fermi velocity", "method": {"name": "r²SCAN", "program": "The DFT code and BoltzTraP2 26.3.1", "known_error": "In our tests on 28 metals, its plasma frequencies missed the measured ones by 13% in the median and were mostly too high, most of all in the magnets Fe and FeSn, at 1.7 and 2.6 times the measured."}, "notes": ["BoltzTraP2 interpolated the bands from 975 irreducible k-points. The sums over the Fermi surface are at 300 K, without spin–orbit coupling. The plasma frequency is Drude's, unscreened. All electrons are taken to have one mean free path λ, which isn't calculated. Correlations that make electrons heavier are left out."], "caution": "The crystal's structure or ground state is in some doubt; see the notes after the results.", "structure": {"cell": {"a": 4.235, "c": 14.731}, "sites": [["La", "4a", 0, 0, 0], ["Cu", "4a", 0, 0, 0.4144], ["Ge", "4a", 0, 0, 0.582]], "relaxed_in": "r²SCAN", "starting_structure": "a calculated one from the Alexandria database"}, "values": {"plasma_frequency_eV": 1.88, "rms_fermi_velocity_1e5_m_per_s": 1.99, "resistivity_times_mean_free_path_1e-16_ohm_m2": 31.6, "lowest_plasma_frequency_eV": 1.88, "highest_plasma_frequency_eV": 1.89, "resistivity_times_mean_free_path_along_best_axis_1e-16_ohm_m2": 30.2, "resistivity_times_mean_free_path_along_worst_axis_1e-16_ohm_m2": 34.9}, "ground_state": {"method": "r²SCAN", "program": "dft", "energy_above_hull_meV_per_atom": 34, "magnetic_order": "none"}, "notes_on_the_results": {"notes": ["The plasma frequency is 1.89 eV in the ab plane and 1.88 along c, with a root mean square of 1.88. On their own k-mesh, these sums have 0.75 states per eV and atom at the Fermi level.", "The resistivity times λ is 30.2 × 10⁻¹⁶ Ω m² in the ab plane and 34.9 along c, with a harmonic mean of 31.6.", "The remaining notes are on the crystal's structure and ground state.", "The crystal lies 34 meV per atom above another structure of this formula, one built by analogy with a form of CeCuGe, in space group P6_3/mmc."]}, "run_times": {"this_property": ["r²SCAN single point with band energies, 2 runs (6 atoms, 400 k-points): 15 s (bands at 65 k-points) and 21 s (bands at 161 k-points) on 4 vCPUs (AMD EPYC).", "r²SCAN single point with band energies, 5 runs (6 atoms, 400 k-points): from 12 s to 24 s (both of those: bands at 320 k-points) on 16 vCPUs, summing to 85 s.", "BoltzTraP2, band interpolation and Boltzmann transport, 4 runs (6 atoms, 5 bands): from 3 s (65 irreducible k-points) to 7 s (975 irreducible k-points) on 4 vCPUs (AMD EPYC), summing to 17 s.", "Together these used 26 vCPU-minutes."]}}